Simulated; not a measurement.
{"formula": "Y2GeSb", "space_group": "Cmcm", "property": "Mössbauer parameters", "of": {"nucleus": "121Sb"}, "method": {"name": "r²SCAN+rVV10", "program": "dft", "known_error": "In our tests its isomer shifts missed 16 measured ones by 0.5 mm/s on average, and its quadrupole couplings missed 83 measured ones of various elements, three of them Sb's, by 10% in the median."}, "notes": ["The parameters are for atoms at rest. Velocities are for the γ ray of 37.13 keV. The coupling is eQVzz, for the ground level's tabulated quadrupole moment Q of −543 mb (Stone, IAEA, INDC(NDS)-0833, 2021).", "The isomer shift is against InSb, from the density at the nucleus by a straight line that is fitted to the measured shifts of 16 sites. In our tests that line put InSb itself at +0.47 mm/s, and not at zero. How well it ranks similar crystals hasn't been tested.", "Spin–orbit coupling is left out, which can move the gradients at and beside Sb. In our tests it moved some heavy elements' by next to nothing, and Bi's in Bi₂Se₃ by over half."], "caution": "Some of these results are doubtful; see the notes after them.", "structure": {"cell": {"a": 4.349, "b": 23.133, "c": 4.155}, "sites": [["Y", "4c", 0, 0.0604, 0.25], ["Y", "4c", 0, 0.3221, 0.25], ["Ge", "4c", 0, 0.4576, 0.25], ["Sb", "4c", 0, 0.1887, 0.25]], "relaxed_in": "r²SCAN+rVV10", "starting_structure": "a calculated one from the Alexandria database"}, "values": {"sites": {"Sb": {"isomer_shift_mm_per_s": 1.37, "quadrupole_coupling_mm_per_s": -0.51, "Vzz_1e21_V_per_m2": 1.16, "asymmetry": 0.27, "Vzz_axis": "along c"}}}, "ground_state": {"method": "r²SCAN+rVV10", "program": "dft", "energy_above_hull_meV_per_atom": 70, "magnetic_order": "none"}, "notes_on_the_results": {"notes": ["At Sb, a coarser mesh of k-points changes the quadrupole coupling by 0.05 mm/s.", "By Löwdin's projections, Sb's valence shell holds 1.50 s and 3.93 p electrons, of which the p orbital along the axis of Vzz holds 1.30 electrons, and the two across it 1.32 each on average. These counts move charge from anions to cations, so they compare only between sites with like neighbours, and to about 0.03 electron. In our tests an imbalance of under 0.2 electron followed the gradient poorly. In a few test crystals an s electron was worth about −19 mm/s of shift, and a p electron +1."]}, "run_times": {"this_property": ["r²SCAN+rVV10 single point with electric field gradients, 2 runs (8 atoms): 7 s (880 k-points) and 31 s (1,920 k-points) on 16 vCPUs (AMD EPYC).", "r²SCAN+rVV10 single point (8 atoms, 480 k-points): 13 s on 16 vCPUs (AMD EPYC).", "Together these used 14 vCPU-minutes."]}}